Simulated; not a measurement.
{"material": "amorphous Dy₀.₆Hf₀.₄O₁.₇ on SiGe₃", "family": "amorphous insulators on silicon, germanium and other cubic channels", "design": {"channel": "SiGe3", "host": "Dy", "guest": "Hf", "share": 0.4, "nitrogen": 0}, "what": "one cell of amorphous Dy₀.₆Hf₀.₄O₁.₇", "formula": "Dy22Hf15O63", "method": "Quenched from the melt with the learned potential PET-MAD, which also gave the vibrations, and relaxed with its cell in r²SCAN (our DFT code). The gap with vibrations is from one snapshot, so its difference from the gap at rest is noisy. A gap is at Γ. It passes over one filled level for every 20 anions, and up to as many empty ones that are spread over fewer than ten atoms. The optical permittivity is from r²SCAN in VASP.", "check_against_measurements": {"summary": "This method failed its check, against internal photoemission from one group on 12 channels and photoemission from seven groups on silicon. Between channels, a change in the insulator's conduction edge over the channel's valence edge was 0.68 eV off (root mean square), where 0.5 was allowed and predicting no change gives 0.70. A change of insulator was 0.69 eV off for electrons, against 0.64, and 0.87 for holes, against 0.92. Without silica, both were about twice as far off as predicting no change. Against internal photoemission, the conduction edges of insulators other than silica lay 0.5 eV too low on silicon, on average, and 0.5 eV too high on germanium. Barriers for holes were 0.7 eV too high on average, and Al₂O₃'s and HfO₂'s on silicon 0.9 to 2.3 eV too high. Nine of the alloy channels weren't compared, SiGe among them. The channel's gap, which the barrier for electrons subtracts, is unchecked, as are the density, the permittivity and the bonds.", "properties": {}}, "known_limit": "Where our DFT code holds a lanthanide's 4f shell in the core, it uses pslibrary's PAW files with an added f projector. That projector was set by agreement with VASP, so a repeat in VASP isn't wholly independent.", "caveats": ["The learned potential treated Dy as Y. DFT has Dy with its 4f shell in the core, so the edges leave out any 4f levels.", "By our own rule, a cell is partly crystallised if its cations' strongest Bragg peak is over half a perfect crystal's. Glassy ones have 0.15 to 0.4 of it, and some lie between.", "The hybrid's gaps of these glasses can miss those of real films by about 2 eV either way. Silica's is 9.9 eV against a measured 8.9 (Afanas'ev and Stesmans, 2000)."], "quench_ps": 13.8, "partly_crystallised": false, "density_g_cm3": 8.037, "optical_permittivity_zz": 3.686, "gap_ev": {"r2scan": 4.21, "hse06": 5.231, "dielectric_dependent_pbe0": 6.166, "dielectric_dependent_pbe0_with_vibrations": 5.935}, "cations": {"Dy": {"anions_around": 6.273, "median_bond_angstrom": 2.292}, "Hf": {"anions_around": 5.733, "median_bond_angstrom": 2.065}}, "largest_force_left_ev_angstrom": 0.033, "structure_from_learned_potential": {"lattice_angstrom": [[11.479, 0.0, 0.0], [0.0, 11.479, 0.0], [0.0, 0.0, 11.479]], "sites_fractional": [["O", 0.2325, 0.0796, 0.0991], ["Hf", 0.9771, 0.2585, 0.6958], ["O", 0.1535, 0.7495, 0.6696], ["O", 0.8189, 0.8221, 0.7621], ["Dy", 0.675, 0.7073, 0.0489], ["Hf", 0.2834, 0.815, 0.5561], ["O", 0.9043, 0.1188, 0.6263], ["Dy", 0.1959, 0.3272, 0.501], ["O", 0.323, 0.5899, 0.8453], ["O", 0.0551, 0.6296, 0.0974], ["Dy", 0.8609, 0.0112, 0.8076], ["O", 0.2231, 0.2488, 0.9017], ["O", 0.6752, 0.0447, 0.7671], ["O", 0.8952, 0.9305, 0.4649], ["O", 0.5844, 0.3749, 0.7055], ["Dy", 0.4292, 0.5027, 0.5863], ["Dy", 0.1342, 0.419, 0.1503], ["Dy", 0.5535, 0.8543, 0.3403], ["O", 0.9449, 0.8169, 0.2325], ["Dy", 0.5679, 0.1828, 0.7004], ["O", 0.753, 0.0196, 0.9814], ["O", 0.7587, 0.138, 0.2431], ["Hf", 0.2764, 0.4192, 0.8484], ["Dy", 0.9348, 0.5495, 0.9416], ["O", 0.3257, 0.4471, 0.4237], ["O", 0.1428, 0.4754, 0.955], ["O", 0.3264, 0.8134, 0.9421], ["O", 0.6847, 0.2052, 0.5528], ["O", 0.136, 0.856, 0.4494], ["Hf", 0.7036, 0.3743, 0.5667], ["Hf", 0.4514, 0.7217, 0.8453], ["O", 0.4021, 0.7737, 0.2409], ["Dy", 0.441, 0.3681, 0.2843], ["O", 0.7474, 0.5361, 0.9446], ["O", 0.9482, 0.6186, 0.3717], ["O", 0.9763, 0.1811, 0.8544], ["O", 0.2707, 0.5531, 0.1833], ["O", 0.5062, 0.5548, 0.2834], ["O", 0.9534, 0.588, 0.7614], ["Hf", 0.9816, 0.7585, 0.7296], ["Dy", 0.1574, 0.1623, 0.2594], ["Dy", 0.5877, 0.4785, 0.8718], ["Dy", 0.7013, 0.7242, 0.6386], ["O", 0.243, 0.1368, 0.4275], ["O", 0.3517, 0.6656, 0.4902], ["O", 0.5045, 0.0489, 0.0689], ["Hf", 0.3574, 0.6256, 0.3138], ["O", 0.8087, 0.3945, 0.4154], ["Dy", 0.3442, 0.9204, 0.1197], ["Hf", 0.029, 0.817, 0.0631], ["O", 0.4119, 0.9064, 0.4787], ["O", 0.5504, 0.6273, 0.7267], ["O", 0.1321, 0.188, 0.6365], ["O", 0.4165, 0.1489, 0.6033], ["O", 0.6657, 0.8718, 0.1757], ["O", 0.0582, 0.3953, 0.6046], ["O", 0.4251, 0.0145, 0.2713], ["Hf", 0.0985, 0.1302, 0.9794], ["Dy", 0.0681, 0.0274, 0.5506], ["O", 0.3053, 0.3832, 0.6786], ["O", 0.6437, 0.7383, 0.4594], ["O", 0.4243, 0.377, 0.9253], ["Dy", 0.2844, 0.1349, 0.7419], ["O", 0.6211, 0.021, 0.3917], ["O", 0.3675, 0.8109, 0.7167], ["Hf", 0.9793, 0.7955, 0.4116], ["O", 0.745, 0.5573, 0.5726], ["Dy", 0.8184, 0.9772, 0.152], ["Hf", 0.2101, 0.8668, 0.8003], ["O", 0.1852, 0.8166, 0.1263], ["O", 0.9884, 0.9855, 0.0293], ["O", 0.4954, 0.2096, 0.3648], ["O", 0.926, 0.7228, 0.5677], ["O", 0.0873, 0.7652, 0.8988], ["Hf", 0.5922, 0.0044, 0.9192], ["O", 0.8428, 0.3674, 0.6772], ["O", 0.5352, 0.267, 0.147], ["Dy", 0.7925, 0.0886, 0.4496], ["O", 0.0274, 0.9329, 0.7357], ["Hf", 0.909, 0.6196, 0.2032], ["O", 0.0436, 0.2314, 0.115], ["O", 0.8703, 0.7232, 0.0338], ["O", 0.2354, 0.9719, 0.6443], ["O", 0.5785, 0.8347, 0.9043], ["O", 0.0937, 0.3424, 0.3282], ["Dy", 0.3887, 0.2129, 0.0277], ["Dy", 0.6757, 0.5677, 0.3809], ["Hf", 0.4068, 0.0783, 0.4441], ["Dy", 0.9325, 0.5257, 0.5664], ["O", 0.2026, 0.0214, 0.8761], ["Dy", 0.9067, 0.2966, 0.2786], ["O", 0.2883, 0.2981, 0.1815], ["O", 0.4613, 0.1204, 0.8532], ["O", 0.9783, 0.1365, 0.3678], ["O", 0.5642, 0.4381, 0.4728], ["O", 0.9307, 0.4518, 0.157], ["Dy", 0.235, 0.6505, 0.0178], ["O", 0.7379, 0.6204, 0.2099], ["Hf", 0.5738, 0.1187, 0.2319], ["O", 0.5185, 0.6228, 0.9776]]}, "structure_after_r2scan": {"lattice_angstrom": [[11.413, -0.0, -0.074], [-0.0, 11.752, 0.01], [-0.074, 0.01, 11.185]], "sites_fractional": [["O", 0.2325, 0.0806, 0.104], ["Hf", 0.9769, 0.2571, 0.6966], ["O", 0.148, 0.755, 0.6612], ["O", 0.8176, 0.828, 0.7637], ["Dy", 0.6792, 0.7112, 0.0485], ["Hf", 0.2837, 0.8125, 0.5493], ["O", 0.9043, 0.1198, 0.6258], ["Dy", 0.1971, 0.3271, 0.5052], ["O", 0.3272, 0.5826, 0.8435], ["O", 0.0556, 0.6313, 0.0948], ["Dy", 0.8615, 0.0123, 0.8086], ["O", 0.2211, 0.2465, 0.9022], ["O", 0.6752, 0.0504, 0.7664], ["O", 0.8984, 0.9347, 0.4606], ["O", 0.583, 0.3813, 0.705], ["Dy", 0.4316, 0.501, 0.5877], ["Dy", 0.1367, 0.4168, 0.1503], ["Dy", 0.5547, 0.855, 0.3407], ["O", 0.9409, 0.8157, 0.231], ["Dy", 0.5698, 0.1917, 0.705], ["O", 0.7524, 0.0189, 0.984], ["O", 0.757, 0.1382, 0.2459], ["Hf", 0.2746, 0.4164, 0.8486], ["Dy", 0.9316, 0.5494, 0.9391], ["O", 0.3255, 0.4473, 0.4248], ["O", 0.1396, 0.474, 0.952], ["O", 0.3254, 0.8103, 0.9418], ["O", 0.6868, 0.2114, 0.5526], ["O", 0.1364, 0.8603, 0.4423], ["Hf", 0.7065, 0.3764, 0.5666], ["Hf", 0.4511, 0.7212, 0.8451], ["O", 0.4046, 0.7722, 0.2381], ["Dy", 0.4455, 0.3671, 0.2905], ["O", 0.7441, 0.5375, 0.945], ["O", 0.9681, 0.6198, 0.3737], ["O", 0.9733, 0.1782, 0.856], ["O", 0.2685, 0.553, 0.1798], ["O", 0.5072, 0.5524, 0.2771], ["O", 0.9509, 0.5959, 0.7571], ["Hf", 0.9785, 0.7642, 0.728], ["Dy", 0.156, 0.1653, 0.2621], ["Dy", 0.58, 0.4831, 0.877], ["Dy", 0.7036, 0.7189, 0.641], ["O", 0.2374, 0.1302, 0.4347], ["O", 0.3508, 0.6643, 0.4882], ["O", 0.506, 0.048, 0.0708], ["Hf", 0.3606, 0.6248, 0.3087], ["O", 0.8118, 0.4011, 0.4131], ["Dy", 0.3396, 0.9192, 0.1188], ["Hf", 0.0251, 0.8167, 0.0611], ["O", 0.4148, 0.9038, 0.4803], ["O", 0.5498, 0.6257, 0.7271], ["O", 0.1316, 0.1888, 0.6391], ["O", 0.4208, 0.1469, 0.6063], ["O", 0.6713, 0.8693, 0.1762], ["O", 0.0601, 0.3956, 0.609], ["O", 0.424, 0.0104, 0.273], ["Hf", 0.0982, 0.1279, 0.9804], ["Dy", 0.0701, 0.0306, 0.5453], ["O", 0.3094, 0.3801, 0.6772], ["O", 0.6394, 0.7333, 0.4595], ["O", 0.4219, 0.374, 0.9304], ["Dy", 0.2859, 0.1324, 0.7432], ["O", 0.6227, 0.0193, 0.3942], ["O", 0.3637, 0.8066, 0.7139], ["Hf", 0.9789, 0.7979, 0.4119], ["O", 0.7449, 0.555, 0.574], ["Dy", 0.8204, 0.9796, 0.1583], ["Hf", 0.2096, 0.8696, 0.7971], ["O", 0.1823, 0.8158, 0.1271], ["O", 0.9872, 0.9836, 0.0267], ["O", 0.4868, 0.2036, 0.3685], ["O", 0.9116, 0.7256, 0.5647], ["O", 0.0875, 0.7676, 0.8952], ["Hf", 0.5918, 0.0027, 0.918], ["O", 0.8461, 0.3694, 0.6818], ["O", 0.5361, 0.2646, 0.15], ["Dy", 0.7932, 0.0904, 0.4517], ["O", 0.0281, 0.9344, 0.7317], ["Hf", 0.9158, 0.616, 0.2051], ["O", 0.0412, 0.2312, 0.1131], ["O", 0.8723, 0.7186, 0.0254], ["O", 0.2394, 0.9725, 0.6416], ["O", 0.5775, 0.836, 0.8992], ["O", 0.0919, 0.3401, 0.3303], ["Dy", 0.388, 0.2106, 0.0307], ["Dy", 0.674, 0.5676, 0.3795], ["Hf", 0.4018, 0.0721, 0.448], ["Dy", 0.9353, 0.5281, 0.5666], ["O", 0.2058, 0.0194, 0.8792], ["Dy", 0.9062, 0.2974, 0.2758], ["O", 0.2881, 0.2978, 0.1856], ["O", 0.4615, 0.122, 0.8555], ["O", 0.9786, 0.1382, 0.3666], ["O", 0.5638, 0.4337, 0.4667], ["O", 0.9346, 0.4525, 0.1565], ["Dy", 0.2311, 0.6505, 0.0133], ["O", 0.7442, 0.6237, 0.2114], ["Hf", 0.5712, 0.1176, 0.236], ["O", 0.5177, 0.6277, 0.9829]]}, "run_times": ["r²SCAN and HSE06 on the channel's crystal in our DFT code (8 atoms): 227 s on 16 vCPUs (AMD EPYC).", "melt, quench and vibrations of the glass with PET-MAD, 6 runs (100 atoms): 856 to 1,541 s each on 4 vCPUs (AMD EPYC, Intel Xeon).", "r²SCAN relaxation of the glass in our DFT code, 6 runs (100 atoms): 119 to 404 s each on 16 vCPUs (AMD EPYC, Intel Xeon).", "levels of the glass in our DFT code, once with HSE06 and twice with dielectric-dependent PBE0, 6 runs (100 atoms): 365 to 754 s each on 16 vCPUs (AMD EPYC).", "melt and quench of the insulator on the channel with PET-MAD, 10 runs (220 atoms): 492 to 1,207 s each on 16 vCPUs (AMD EPYC, Intel Xeon).", "r²SCAN relaxation of the stack in our DFT code, 10 runs (220 atoms): 220 to 451 s each on 16 vCPUs (AMD EPYC)."]}